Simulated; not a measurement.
{"material": "amorphous SiO₂/largely crystalline HfO₂ with an oxide layer of 50% P and 50% W", "family": "dipole layers between amorphous silica and largely crystalline hafnia", "design": {"dopant": "W", "codopant": "P", "share": 50}, "added_cations_1e14_per_cm2": {"P": 3.63, "W": 3.63}, "method": "Learned potentials made this structure. NEP89 quenched the two films, and PET-MAD relaxed them, and then, with every mass set to 25 u, melted the middle of the stack at 5000 K, held it at 3200 K for 4.5 ps, cooled it to 1400 K in 9 ps and then to 100 K, and relaxed it. r²SCAN at 500 eV (PAW, Γ point, dipole correction) then relaxed it for up to 12 steps, towards 0.12 eV/Å. Atoms tagged 0 stayed where the potentials put them, and those tagged 2 moved as one body. The undoped stacks' and crystalline oxides' values were calculated beforehand in the DFT code, with the same PAW files. A threshold shift is the vacuum step of a blank, which is the same stack with a layer of HfO₂, less this stack's. In trials with P alone, no chain of bonds joined the silica to the hafnia in 3 of 16 cells. The shift of such a cell is that of two separate faces with the oxide between them, and not of a bonded gate stack.", "check_against_measurements": "This method missed its check: for six elements, differences between mean shifts were 0.32 V off, where 0.25 was allowed and predicting no change gives 0.44. That supports a large change's direction, and not its size. The other quantities are unchecked. No measured shift was compared for P. No measured shift was compared for W.", "limits": "There is no silicon channel, gate metal or fixed charge, and the layer was put at the interface by hand. The potentials have no explicit long-range electrostatics. PET-MAD's energies favour large dipoles more than r²SCAN's do, so it probably exaggerates differences between layers. The slab's free faces can set its gap. The melt's height is fixed by an assumed volume for each oxide, which the added thickness mostly repeats.", "note": "This is one small glass. Its step scatters from glass to glass by 0.6 to 1.2 V, depending on the layer, so only the mean of many is a prediction. A state's shares are as the DFT code divides it among the atoms, and another division would give other shares.", "zero_of_the_shifts": "The blank only adds HfO₂ to HfO₂, which should shift nothing, yet its vacuum step lies 0.26 ± 0.05 V from that of the stack with no layer, for an unknown cause. So the zero of these shifts is unsure by about that much, and those from the blank were mostly more negative than the measured ones.", "threshold_shift_of_all_cells_V": {"mean": -0.335, "standard_error": 0.097, "cells": 124, "mean_from_the_stack_with_no_layer": -0.058}, "r2SCAN": {"vacuum_step_hafnia_less_silica_eV": -1.417, "slab_gap_eV": 3.557, "highest_filled_state_shares": {"O": 0.94, "Si": 0.0, "Hf": 0.03, "W": 0.0, "P": 0.03}, "lowest_empty_state_shares": {"O": 0.4, "Si": 0.01, "Hf": 0.05, "W": 0.53, "P": 0.0}, "threshold_shift_V": -0.228, "largest_force_left_eV_per_angstrom": 0.116, "dopants": {"P": {"effective_coordination_number": 3.92, "oxygen_bond_angstrom": 1.535, "share_of_its_oxygens_on_Si": 0.19, "share_of_its_oxygens_on_Hf": 0.69}, "W": {"effective_coordination_number": 4.13, "oxygen_bond_angstrom": 1.806, "share_of_its_oxygens_on_Si": 0.22, "share_of_its_oxygens_on_Hf": 0.5}}, "Si_O_Si_bridges": 44, "oxygens_on_one_Si": 8, "O_O_bonds": 0}, "structure_from_the_learned_potentials": {"cell_angstrom": [10.5, 10.5, 31.0], "elements": "O O O O O O Si Si Si O O O Si O Si Si Si Si O O O O O Si O O O Si O O Si O O O Si O O O Si O O Si O O O O O Si Si O Si O O O O O Si O O Si O Si O Si Si Si O O Si O O O O Hf Hf O Hf Hf O O Hf O O O Hf O O O O O O O Hf O Hf O O O O O Hf Hf O O O Hf Hf Hf O Hf O Hf O O O Hf O Hf O O O O O Hf O O O O O Hf O O Hf O Hf O O O Hf O O Hf Hf O O O O O O O O O W P O O W W P O O O P O P O O W O O O O O O", "tags": "110011000000110100011000011101011011011011000001000010111000010101010111122221121222212121222121212221222112111121121212212111122212111111112212111111111111111111111111111111", "positions_angstrom": [[9.347, 5.018, 12.692], [3.529, 5.524, 10.963], [2.245, 6.961, 6.242], [9.739, 0.756, 5.455], [1.139, 1.133, 11.436], [7.798, 10.306, 9.538], [4.377, 3.445, 7.023], [8.325, 4.834, 6.804], [2.793, 5.748, 7.17], [3.972, 4.904, 6.391], [1.731, 2.239, 9.094], [9.006, 8.667, 5.783], [5.048, 0.463, 12.226], [6.105, 2.381, 18.248], [6.05, 4.673, 9.032], [8.57, 0.838, 10.533], [5.438, 9.182, 6.86], [8.047, 7.608, 6.58], [8.058, 1.578, 7.226], [3.766, 9.96, 12.492], [4.157, 8.001, 10.669], [2.16, 9.079, 7.993], [0.265, 2.458, 7.032], [9.608, 6.411, 8.815], [4.755, 3.789, 8.584], [6.575, 3.896, 10.356], [3.232, 7.266, 12.954], [0.414, 10.148, 11.612], [3.973, 8.956, 6.184], [0.455, 3.7, 10.944], [6.451, 1.424, 7.104], [7.564, 1.787, 11.361], [0.637, 9.437, 13.024], [10.213, 9.863, 7.662], [10.383, 5.125, 11.457], [1.147, 6.016, 11.938], [1.187, 9.284, 5.585], [5.666, 6.161, 9.524], [2.129, 4.018, 14.593], [9.506, 5.06, 7.916], [9.538, 5.947, 10.344], [2.706, 5.856, 12.321], [5.422, 9.258, 8.503], [1.712, 4.614, 7.642], [3.032, 2.526, 6.91], [6.487, 8.022, 6.453], [5.645, 2.652, 6.392], [4.147, 6.579, 9.88], [9.346, 2.083, 6.366], [3.34, 6.514, 8.483], [2.411, 8.58, 6.457], [6.914, 4.845, 7.651], [5.623, 10.286, 10.886], [8.411, 7.38, 8.189], [9.689, 1.736, 9.764], [9.313, 10.441, 11.625], [0.652, 2.212, 10.322], [0.404, 7.352, 8.586], [8.251, 6.157, 5.867], [1.647, 2.975, 7.664], [6.047, 0.08, 6.3], [4.162, 8.38, 12.251], [5.942, 1.275, 8.637], [6.451, 2.918, 11.645], [10.173, 9.781, 6.041], [6.182, 10.361, 9.402], [8.738, 3.546, 5.882], [6.023, 0.119, 13.53], [0.667, 8.96, 8.606], [2.957, 4.638, 13.363], [0.696, 9.385, 10.178], [5.048, 2.055, 11.951], [6.543, 4.554, 19.433], [2.046, 4.474, 24.012], [9.044, 4.468, 24.018], [0.295, 0.332, 23.721], [0.3, 7.057, 25.114], [7.299, 3.473, 21.305], [5.53, 4.154, 21.935], [7.298, 5.583, 23.734], [0.197, 9.744, 21.048], [7.298, 0.334, 23.727], [5.549, 5.914, 25.545], [0.279, 3.054, 23.53], [3.796, 1.804, 25.113], [8.377, 6.796, 20.968], [2.045, 0.664, 25.531], [4.508, 1.622, 20.415], [5.543, 3.102, 25.498], [5.568, 7.238, 20.901], [2.055, 8.357, 25.477], [3.814, 8.306, 23.525], [0.291, 1.806, 25.113], [10.134, 1.132, 21.009], [3.804, 7.06, 25.113], [0.602, 3.819, 19.689], [9.05, 8.355, 25.491], [0.391, 6.397, 20.919], [2.05, 5.918, 25.537], [2.038, 3.104, 25.48], [5.55, 9.719, 24.009], [1.974, 5.437, 20.063], [9.046, 0.659, 25.538], [3.799, 0.334, 23.719], [5.554, 8.356, 25.488], [6.033, 0.613, 19.408], [7.247, 8.491, 21.312], [5.549, 4.468, 24.021], [5.574, 9.612, 21.886], [3.808, 3.202, 21.391], [3.182, 7.057, 20.116], [10.149, 4.263, 17.968], [5.541, 0.659, 25.536], [7.238, 1.727, 20.635], [3.769, 4.49, 19.869], [7.294, 1.806, 25.12], [7.99, 9.102, 13.665], [9.045, 9.718, 24.011], [3.881, 6.07, 17.555], [9.053, 5.912, 25.542], [3.804, 3.055, 23.532], [2.158, 1.895, 20.92], [3.802, 5.581, 23.728], [5.1, 6.185, 19.207], [8.918, 9.474, 21.944], [2.952, 1.529, 18.062], [8.811, 9.143, 16.357], [9.037, 3.102, 25.496], [7.292, 3.052, 23.535], [2.048, 9.723, 24.005], [9.458, 5.975, 18.893], [0.296, 5.58, 23.728], [3.916, 8.521, 21.332], [2.035, 4.288, 21.864], [0.31, 2.864, 21.428], [9.126, 4.017, 21.825], [2.11, 9.488, 21.816], [1.547, 5.436, 18.016], [9.784, 9.329, 14.644], [6.289, 7.247, 18.113], [0.294, 8.305, 23.528], [7.302, 7.059, 25.12], [7.041, 8.883, 17.285], [7.304, 8.304, 23.53], [7.236, 9.453, 19.561], [8.404, 3.359, 18.401], [6.166, 8.784, 15.348], [5.995, 10.45, 17.555], [2.677, 4.497, 16.045], [9.951, 7.26, 14.406], [9.963, 8.323, 19.736], [7.612, 2.402, 15.306], [0.715, 1.446, 15.546], [6.493, 9.163, 13.931], [4.072, 9.811, 19.655], [0.221, 2.486, 16.919], [2.816, 0.728, 19.554], [6.61, 3.726, 14.92], [9.657, 6.862, 20.119], [2.078, 2.356, 14.66], [6.705, 3.734, 13.005], [0.576, 4.404, 14.372], [6.902, 3.645, 18.169], [1.293, 10.306, 19.362], [2.549, 5.876, 16.834], [4.979, 3.216, 15.059], [9.728, 5.215, 16.293], [9.526, 5.563, 14.513], [1.037, 10.277, 15.947], [2.012, 6.944, 15.989], [6.655, 4.44, 16.89], [5.694, 8.238, 12.934], [9.852, 1.056, 14.508], [7.726, 5.419, 14.684]]}, "structure_after_r2SCAN": {"cell_angstrom": [10.5, 10.5, 31.0], "elements": "O O O O O O Si Si Si O O O Si O Si Si Si Si O O O O O Si O O O Si O O Si O O O Si O O O Si O O Si O O O O O Si Si O Si O O O O O Si O O Si O Si O Si Si Si O O Si O O O O Hf Hf O Hf Hf O O Hf O O O Hf O O O O O O O Hf O Hf O O O O O Hf Hf O O O Hf Hf Hf O Hf O Hf O O O Hf O Hf O O O O O Hf O O O O O Hf O O Hf O Hf O O O Hf O O Hf Hf O O O O O O O O O W P O O W W P O O O P O P O O W O O O O O O", "tags": "110011000000110100011000011101011011011011000001000010111000010101010111122221121222212121222121212221222112111121121212212111122212111111112212111111111111111111111111111111", "positions_angstrom": [[9.277, 4.938, 12.623], [3.482, 5.534, 10.95], [2.245, 6.961, 6.242], [9.739, 0.756, 5.455], [1.13, 1.147, 11.432], [7.804, 10.293, 9.518], [4.377, 3.445, 7.023], [8.325, 4.834, 6.804], [2.793, 5.748, 7.17], [3.972, 4.904, 6.391], [1.731, 2.239, 9.094], [9.006, 8.667, 5.783], [5.011, 0.461, 12.183], [6.033, 2.384, 18.152], [6.05, 4.673, 9.032], [8.572, 0.821, 10.518], [5.438, 9.182, 6.86], [8.047, 7.608, 6.58], [8.058, 1.578, 7.226], [3.713, 9.977, 12.424], [4.128, 8.007, 10.639], [2.16, 9.079, 7.993], [0.265, 2.458, 7.032], [9.608, 6.411, 8.815], [4.755, 3.789, 8.584], [6.596, 3.877, 10.329], [3.169, 7.289, 12.918], [0.428, 10.155, 11.595], [3.973, 8.956, 6.184], [0.456, 3.711, 10.902], [6.451, 1.424, 7.104], [7.555, 1.757, 11.345], [0.663, 9.435, 12.996], [10.213, 9.863, 7.662], [10.351, 5.11, 11.43], [1.086, 6.022, 11.941], [1.187, 9.284, 5.585], [5.656, 6.148, 9.547], [2.054, 3.973, 14.514], [9.506, 5.06, 7.916], [9.512, 5.952, 10.335], [2.653, 5.872, 12.302], [5.422, 9.258, 8.503], [1.712, 4.614, 7.642], [3.032, 2.526, 6.91], [6.487, 8.022, 6.453], [5.645, 2.652, 6.392], [4.134, 6.575, 9.88], [9.346, 2.083, 6.366], [3.34, 6.514, 8.483], [2.411, 8.58, 6.457], [6.914, 4.845, 7.651], [5.638, 10.27, 10.879], [8.411, 7.38, 8.189], [9.684, 1.73, 9.752], [9.324, 10.425, 11.605], [0.645, 2.214, 10.309], [0.404, 7.352, 8.586], [8.251, 6.157, 5.867], [1.647, 2.975, 7.664], [6.047, 0.08, 6.3], [4.104, 8.394, 12.214], [5.942, 1.275, 8.637], [6.439, 2.889, 11.602], [10.173, 9.781, 6.041], [6.188, 10.357, 9.395], [8.738, 3.546, 5.882], [5.948, 0.121, 13.515], [0.667, 8.96, 8.606], [2.903, 4.648, 13.331], [0.715, 9.395, 10.167], [5.022, 2.049, 11.884], [6.536, 4.549, 19.313], [2.035, 4.43, 23.848], [9.032, 4.424, 23.854], [0.283, 0.288, 23.556], [0.288, 7.013, 24.95], [7.285, 3.446, 21.165], [5.504, 4.107, 21.776], [7.286, 5.539, 23.569], [0.177, 9.694, 20.882], [7.286, 0.29, 23.563], [5.537, 5.87, 25.38], [0.267, 3.01, 23.365], [3.784, 1.76, 24.949], [8.361, 6.751, 20.862], [2.033, 0.62, 25.366], [4.469, 1.551, 20.275], [5.532, 3.058, 25.334], [5.553, 7.218, 20.73], [2.043, 8.313, 25.312], [3.802, 8.262, 23.361], [0.279, 1.762, 24.948], [10.13, 1.08, 20.861], [3.793, 7.015, 24.949], [0.586, 3.786, 19.541], [9.039, 8.31, 25.326], [0.372, 6.359, 20.774], [2.039, 5.873, 25.372], [2.026, 3.06, 25.315], [5.538, 9.675, 23.845], [1.958, 5.404, 19.917], [9.035, 0.615, 25.374], [3.787, 0.29, 23.554], [5.543, 8.312, 25.324], [6.02, 0.591, 19.279], [7.235, 8.448, 21.162], [5.538, 4.424, 23.857], [5.567, 9.583, 21.722], [3.791, 3.152, 21.225], [3.165, 7.016, 19.982], [10.109, 4.215, 17.842], [5.529, 0.615, 25.372], [7.224, 1.703, 20.501], [3.744, 4.441, 19.711], [7.282, 1.761, 24.956], [7.928, 9.112, 13.576], [9.034, 9.674, 23.847], [3.821, 6.048, 17.411], [9.041, 5.868, 25.378], [3.792, 3.011, 23.368], [2.136, 1.857, 20.747], [3.79, 5.537, 23.564], [5.067, 6.155, 19.051], [8.904, 9.437, 21.782], [2.944, 1.47, 17.901], [8.797, 9.129, 16.256], [9.025, 3.058, 25.332], [7.28, 3.008, 23.371], [2.036, 9.679, 23.841], [9.392, 5.904, 18.788], [0.284, 5.536, 23.563], [3.907, 8.49, 21.17], [2.025, 4.243, 21.706], [0.298, 2.816, 21.269], [9.117, 3.969, 21.661], [2.097, 9.463, 21.648], [1.477, 5.471, 17.9], [9.734, 9.301, 14.541], [6.249, 7.221, 17.969], [0.282, 8.261, 23.364], [7.29, 7.015, 24.956], [7.047, 8.873, 17.206], [7.292, 8.259, 23.366], [7.228, 9.416, 19.412], [8.36, 3.313, 18.249], [6.138, 8.757, 15.293], [6.02, 10.462, 17.426], [2.572, 4.427, 15.987], [9.856, 7.23, 14.272], [9.919, 8.264, 19.579], [7.464, 2.316, 15.263], [0.667, 1.412, 15.428], [6.439, 9.167, 13.88], [4.052, 9.754, 19.489], [0.173, 2.45, 16.803], [2.789, 0.666, 19.392], [6.533, 3.685, 14.859], [9.625, 6.808, 19.989], [2.039, 2.31, 14.541], [6.685, 3.704, 12.96], [0.492, 4.318, 14.289], [6.86, 3.625, 18.058], [1.257, 10.262, 19.189], [2.483, 5.846, 16.704], [4.883, 3.247, 14.965], [9.707, 5.227, 16.199], [9.453, 5.528, 14.424], [0.982, 10.248, 15.845], [1.962, 6.882, 15.811], [6.594, 4.436, 16.794], [5.629, 8.242, 12.896], [9.781, 1.046, 14.408], [7.666, 5.397, 14.617]]}, "run_times": ["melt and quench of 2 cells with the learned potential PET-MAD, 64 runs (174 atoms): 2,220 to 6,675 s each on 4 vCPUs (AMD EPYC, Intel Xeon).", "r²SCAN relaxation, 128 runs (174 atoms): 137 to 687 s each on 16 vCPUs (AMD EPYC, Intel Xeon).", "HSE06 single point, 4 runs (174 atoms): 412 to 804 s each on 16 vCPUs (AMD EPYC, Intel Xeon)."]}